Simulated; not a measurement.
{"formula": "Mg2RhHg2", "space_group": "I4/mmm", "property": "relaxed structure and formation energy", "method": {"name": "r²SCAN", "program": "our DFT code", "known_error": "On alloys and other crystals with few anions or none in our tests, it missed measured formation enthalpies by 0.05 eV per atom and volumes by 1.5% on average. Its competing phases and elements may have used any of our builds. Put on one zero, their energies agreed within 0.13 meV per atom in nine of ten, but about one magnetic run in fifty ended in another state."}, "notes": ["DFT took every step of the relaxation. No distortion of lower symmetry was looked for, except any that an order of spins or orbitals brings, so the crystal may be unstable against one.", "The values with spin–orbit coupling rest on a further run, with no atom moved. All the others leave it out. In our tests on six compounds, our DFT code and VASP differed by 0.01 eV per atom on average in the coupling's effect on the formation energy.", "The hull is built from a list of measured and predicted phases of these elements, in the same method. Most of those were relaxed by a learned potential and then loosely by DFT, which in a few left the potential's cell as it was.", "In our tests the cohesive energies of 22 transition metals missed by 0.4 eV per atom on average, and a compound carries its elements' errors in proportion.", "The states at the Fermi level are averaged over about 0.1 eV.", "The formation energy is relative to hcp Mg, fcc Rh and solid Hg.", "Our list of phases has no other structure of this formula, so none was compared."], "caution": "Some of these results are doubtful; see the notes after them.", "structure": {"cell": {"a": 3.178, "c": 18.629}, "sites": [["Mg", "4e", 0, 0, 0.4218], ["Rh", "2a", 0, 0, 0], ["Hg", "4e", 0, 0, 0.1869]], "relaxed_in": "r²SCAN", "before_relaxation": {"source": "a calculated one from the Alexandria database", "space_group": "I4/mmm", "cell": {"a": 3.244, "c": 18.32}, "sites": [["Mg", "4e", 0, 0, 0.4211], ["Rh", "2a", 0, 0, 0], ["Hg", "4e", 0, 0, 0.1868]]}}, "values": {"formation_energy_eV_per_atom": -0.31, "energy_above_hull_meV_per_atom": 12, "cohesive_energy_eV_per_atom": 2.27, "band_gap_eV": 0.0, "states_at_fermi_level_per_eV_per_atom": 0.33, "unenhanced_sommerfeld_coefficient_mJ_per_K2_per_mol_of_atoms": 0.77, "density_g_per_cm3": 9.76, "volume_Å3_per_atom": 18.82, "magnetic_order": "none", "formation_energy_with_spin_orbit_eV_per_atom": -0.327, "band_gap_with_spin_orbit_eV": 0.0, "states_at_fermi_level_with_spin_orbit_per_eV_per_atom": 0.34, "dimensions_of_bonding": 3, "is_polar": false, "nearest_neighbours_Å": {"Mg–Rh": 2.68, "Mg–Hg": 3.02}, "neighbours": {"Mg": "4 Rh at 2.68 Å, 5 Mg (1 at 2.91 and 4 at 3.18 Å) and 4 Hg at 3.02 Å", "Rh": "8 Mg at 2.68 Å [cube]", "Hg": "4 Mg at 3.02 Å and 8 Hg (4 at 3.18 and 4 at 3.25 Å)"}, "shortest_distances_of_other_pairs_Å": {"Rh–Rh": 3.18, "Rh–Hg": 3.48}, "lowest_mixture_of_other_formulas": [{"formula": "Mg2RhHg", "space_group": "P4/mmm", "share_of_atoms": 0.8, "formation_energy_eV_per_atom": -0.403, "structure_is_from": "Alexandria"}, {"formula": "Hg", "share_of_atoms": 0.2}], "energy_above_that_mixture_meV_per_atom": 12}, "notes_on_the_results": {"notes": ["Started from a learned potential's guess instead, DFT relaxes the crystal into another form, which isn't clearly lower.", "No lower state came from starting with parallel or opposed spins."]}, "run_times": {"relaxation_and_ground_state": ["The learned potential PET-MAD, first guess at the structure, which DFT may not use (5 atoms): 17 s on 4 vCPUs (Intel Xeon).", "Our DFT code, r²SCAN single point, 18 runs: from 6 s (5 atoms, 400 k-points, light settings) to 25 s (10 atoms, 256 k-points, spin-polarised, light settings) on 4 vCPUs (Intel Xeon), summing to 3.9 min.", "Our DFT code, r²SCAN single point, 2 runs (10 atoms, spin-polarised, light settings): 11 s (196 k-points) and 17 s (288 k-points) on 16 vCPUs (Intel Xeon).", "Our DFT code, r²SCAN relaxation, 4 runs (5 atoms): from 8 s (1,125 k-points, 5 steps) to 33 s (512 k-points, spin-polarised, 8 steps) on 16 vCPUs (Intel Xeon), summing to 76 s.", "Our DFT code, r²SCAN relaxation, 3 runs (5 atoms): from 11 s (144 k-points, 4 steps) to 22 s (400 k-points, 13 steps) on 4 vCPUs (Intel Xeon), summing to 51 s.", "Our DFT code, r²SCAN single point with band energies (5 atoms, 576 k-points, bands at 218 k-points): 23 s on 4 vCPUs (Intel Xeon).", "Our DFT code, r²SCAN single point with density of states (5 atoms, 243 k-points, 1,944-point k-mesh for the density of states): 13 s on 4 vCPUs (Intel Xeon).", "Our DFT code, r²SCAN+SOC single point with density of states (5 atoms, 243 k-points, 1,944-point k-mesh for the density of states): 16 s on 16 vCPUs (Intel Xeon).", "Together these used 54 vCPU-minutes."]}}